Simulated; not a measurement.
{"material": "amorphous In₀.₇Ti₀.₃O₁.₆₅ on GaN", "family": "amorphous insulators on GaN and silicon carbide", "design": {"channel": "GaN", "host": "In", "guest": "Ti", "share": 0.3, "nitrogen": 0}, "what": "one cell of amorphous In₀.₇Ti₀.₃O₁.₆₅", "formula": "In30Ti13O71", "method": "Quenched from the melt with the learned potential PET-MAD, which also gave the vibrations, and relaxed with its cell in r²SCAN (our DFT code). The gap with vibrations is from one snapshot, so its difference from the gap at rest is noisy. A gap is at Γ. It passes over one filled level for every 20 anions, and up to as many empty ones that are spread over fewer than ten atoms. The optical permittivity is from r²SCAN in VASP.", "check_against_measurements": {"summary": "Barriers for holes were compared with 18 photoemission values from three groups, mostly of simple oxides on GaN. A change of insulator within one group's values was 0.63 eV off, against 1.03 eV for predicting no change, but among the metal oxides alone it was hardly better than predicting no change. Barriers for electrons failed the same check (1.6 eV off, no better than no change), and oxynitrides, the interface's own dipole and the other properties are unchecked.", "properties": {"barrier for holes": {"bar": "missed, with an error in a change of 0.63 eV, where 0.5 was allowed and predicting no change gives 1.03", "least_change_taken_as_resolved": "0.65 eV"}}, "failed": {"barrier for electrons": "an error in a change of 1.63 eV, against a bar of 0.50 and 1.60 for predicting no change"}}, "known_limit": "Against 12 measured cases on GaN and SiC, ten of this method's conduction edges were within about 0.8 eV, as often high as low. MgO's was about 3 eV too low, and that of an oxide of Al and Ti 1.5 eV too high. So a change in the barrier for electrons between insulators was no better than predicting none.", "caveats": ["By our own rule, a cell is partly crystallised if its cations' strongest Bragg peak is over half a perfect crystal's. Glassy ones have 0.15 to 0.4 of it, and some lie between.", "The hybrid's gaps of these glasses can miss those of real films by about 2 eV either way. Silica's is 9.9 eV against a measured 8.9 (Afanas'ev and Stesmans, 2000), and MgO's barriers on GaN are 2.3 eV for holes and 0.1 for electrons, against a measured 1.2 and 2.8 (Supardan and colleagues, 2019)."], "quench_ps": 14.4, "partly_crystallised": false, "density_g_cm3": 5.529, "optical_permittivity_zz": 4.356, "gap_ev": {"r2scan": 2.371, "hse06": 3.35, "dielectric_dependent_pbe0": 3.897, "dielectric_dependent_pbe0_with_vibrations": 3.635}, "cations": {"In": {"anions_around": 5.367, "median_bond_angstrom": 2.148}, "Ti": {"anions_around": 5.615, "median_bond_angstrom": 1.948}}, "largest_force_left_ev_angstrom": 0.031, "structure_from_learned_potential": {"lattice_angstrom": [[11.629, 0.0, 0.0], [0.0, 11.629, 0.0], [0.0, 0.0, 11.629]], "sites_fractional": [["In", 0.3249, 0.0068, 0.3851], ["O", 0.3406, 0.85, 0.8996], ["O", 0.692, 0.4909, 0.8094], ["O", 0.6952, 0.0623, 0.7335], ["O", 0.6295, 0.6784, 0.6727], ["O", 0.0786, 0.1853, 0.1127], ["In", 0.0127, 0.5278, 0.6175], ["In", 0.5759, 0.7787, 0.0712], ["O", 0.473, 0.1139, 0.4107], ["Ti", 0.8402, 0.8705, 0.41], ["O", 0.2101, 0.1221, 0.3078], ["O", 0.6715, 0.5498, 0.404], ["Ti", 0.4464, 0.2681, 0.3676], ["Ti", 0.6007, 0.145, 0.8266], ["O", 0.3205, 0.5758, 0.9625], ["O", 0.9439, 0.213, 0.9143], ["O", 0.3318, 0.7181, 0.4494], ["Ti", 0.3304, 0.9067, 0.0891], ["O", 0.1344, 0.4515, 0.4967], ["O", 0.9551, 0.9902, 0.1287], ["In", 0.8974, 0.1296, 0.5107], ["In", 0.322, 0.2068, 0.8507], ["O", 0.4795, 0.0555, 0.8554], ["O", 0.5732, 0.691, 0.9113], ["In", 0.757, 0.507, 0.1293], ["In", 0.0564, 0.3672, 0.0598], ["O", 0.756, 0.243, 0.4367], ["O", 0.8484, 0.4722, 0.5413], ["O", 0.9485, 0.0089, 0.6579], ["O", 0.1126, 0.5668, 0.7651], ["O", 0.4214, 0.225, 0.2152], ["O", 0.7484, 0.0012, 0.4793], ["O", 0.2732, 0.3402, 0.7242], ["O", 0.9702, 0.9445, 0.3887], ["In", 0.1995, 0.2995, 0.5664], ["In", 0.6876, 0.9091, 0.6385], ["O", 0.4634, 0.5403, 0.5329], ["O", 0.9215, 0.431, 0.766], ["O", 0.6794, 0.6578, 0.1695], ["In", 0.1332, 0.0306, 0.6414], ["In", 0.7866, 0.2899, 0.9854], ["O", 0.5129, 0.9072, 0.6213], ["Ti", 0.7957, 0.231, 0.2742], ["O", 0.4356, 0.4979, 0.7899], ["O", 0.6749, 0.1119, 0.2399], ["O", 0.2822, 0.8931, 0.2425], ["In", 0.1504, 0.8616, 0.8926], ["In", 0.5375, 0.4033, 0.9034], ["O", 0.24, 0.9409, 0.5248], ["O", 0.3692, 0.2944, 0.5098], ["In", 0.4963, 0.1254, 0.0757], ["In", 0.4635, 0.3911, 0.6417], ["In", 0.209, 0.4879, 0.338], ["Ti", 0.834, 0.8356, 0.9246], ["O", 0.8604, 0.242, 0.6459], ["In", 0.2526, 0.2231, 0.1511], ["O", 0.2786, 0.0799, 0.7338], ["O", 0.5038, 0.6559, 0.3115], ["In", 0.3914, 0.9394, 0.7467], ["In", 0.7659, 0.643, 0.5522], ["In", 0.7694, 0.0242, 0.1069], ["O", 0.4346, 0.2672, 0.9783], ["In", 0.4063, 0.6766, 0.846], ["O", 0.9853, 0.7827, 0.8768], ["O", 0.3114, 0.0637, 0.0643], ["O", 0.5717, 0.3585, 0.3826], ["O", 0.8903, 0.4348, 0.0314], ["O", 0.084, 0.1719, 0.5459], ["O", 0.187, 0.8178, 0.0581], ["O", 0.9307, 0.1741, 0.3377], ["O", 0.0496, 0.6969, 0.5595], ["O", 0.169, 0.3832, 0.2009], ["O", 0.7288, 0.2705, 0.8191], ["O", 0.7233, 0.8715, 0.2884], ["O", 0.0908, 0.5412, 0.0035], ["O", 0.8087, 0.6621, 0.944], ["In", 0.2272, 0.4639, 0.8552], ["O", 0.1085, 0.0329, 0.9108], ["Ti", 0.7892, 0.3733, 0.7072], ["Ti", 0.681, 0.7084, 0.3254], ["Ti", 0.0032, 0.0895, 0.0024], ["O", 0.3787, 0.4308, 0.3298], ["O", 0.6348, 0.7694, 0.4682], ["O", 0.2019, 0.3138, 0.9563], ["Ti", 0.726, 0.3945, 0.4554], ["O", 0.7309, 0.8639, 0.0444], ["O", 0.6477, 0.3969, 0.0414], ["O", 0.8327, 0.7058, 0.3768], ["O", 0.7841, 0.3895, 0.2716], ["O", 0.5084, 0.2668, 0.7655], ["O", 0.6533, 0.387, 0.598], ["O", 0.7536, 0.8302, 0.7963], ["In", 0.4845, 0.7316, 0.5597], ["In", 0.9597, 0.5768, 0.8803], ["O", 0.4051, 0.7497, 0.1282], ["O", 0.8314, 0.8198, 0.5684], ["Ti", 0.5022, 0.5159, 0.3862], ["O", 0.658, 0.1343, 0.9853], ["In", 0.9629, 0.8011, 0.688], ["O", 0.8711, 0.9983, 0.9251], ["In", 0.8676, 0.117, 0.7795], ["In", 0.0489, 0.0602, 0.2659], ["Ti", 0.6997, 0.6457, 0.8146], ["In", 0.2112, 0.7653, 0.5712], ["O", 0.8662, 0.6423, 0.7128], ["O", 0.4979, 0.9451, 0.1005], ["O", 0.8439, 0.1968, 0.1253], ["O", 0.4641, 0.8828, 0.3569], ["In", 0.2169, 0.644, 0.0864], ["O", 0.237, 0.6448, 0.2608], ["O", 0.3556, 0.7466, 0.6887], ["Ti", 0.3714, 0.7593, 0.2967], ["In", 0.6045, 0.9971, 0.3636], ["O", 0.135, 0.8613, 0.7141]]}, "structure_after_r2scan": {"lattice_angstrom": [[11.522, -0.157, -0.108], [-0.157, 11.446, 0.006], [-0.108, 0.006, 11.85]], "sites_fractional": [["In", 0.3206, 0.0027, 0.3902], ["O", 0.3408, 0.835, 0.8786], ["O", 0.6844, 0.4924, 0.8109], ["O", 0.707, 0.0727, 0.7436], ["O", 0.6261, 0.679, 0.6611], ["O", 0.0775, 0.1753, 0.1282], ["In", 0.0178, 0.5227, 0.6155], ["In", 0.5614, 0.7862, 0.0526], ["O", 0.4696, 0.1138, 0.4147], ["Ti", 0.84, 0.8728, 0.4096], ["O", 0.2125, 0.1236, 0.3157], ["O", 0.6721, 0.5525, 0.3871], ["Ti", 0.4414, 0.268, 0.3771], ["Ti", 0.598, 0.1439, 0.8348], ["O", 0.331, 0.565, 0.9545], ["O", 0.953, 0.2201, 0.94], ["O", 0.3117, 0.7037, 0.4373], ["Ti", 0.3234, 0.9102, 0.0988], ["O", 0.1456, 0.4519, 0.5075], ["O", 0.9506, 0.9803, 0.1329], ["In", 0.9002, 0.1387, 0.5218], ["In", 0.2782, 0.1731, 0.8888], ["O", 0.5013, 0.026, 0.8414], ["O", 0.5713, 0.6929, 0.8981], ["In", 0.7459, 0.5461, 0.0642], ["In", 0.0467, 0.3635, 0.067], ["O", 0.7572, 0.2457, 0.4466], ["O", 0.8687, 0.4918, 0.5062], ["O", 0.9483, 0.0158, 0.6658], ["O", 0.1231, 0.5694, 0.7609], ["O", 0.423, 0.2339, 0.219], ["O", 0.7527, 0.0059, 0.4811], ["O", 0.2231, 0.3048, 0.76], ["O", 0.978, 0.9368, 0.3938], ["In", 0.2107, 0.3028, 0.5869], ["In", 0.6987, 0.9267, 0.6431], ["O", 0.4731, 0.5496, 0.5216], ["O", 0.9233, 0.4403, 0.7608], ["O", 0.666, 0.67, 0.1567], ["In", 0.1356, 0.0311, 0.6392], ["In", 0.775, 0.2846, 0.0113], ["O", 0.5244, 0.9144, 0.6074], ["Ti", 0.7891, 0.2244, 0.2858], ["O", 0.4251, 0.4863, 0.7716], ["O", 0.6558, 0.1154, 0.2457], ["O", 0.2786, 0.8928, 0.245], ["In", 0.1586, 0.8689, 0.8833], ["In", 0.526, 0.3963, 0.8925], ["O", 0.2469, 0.9377, 0.5328], ["O", 0.378, 0.2976, 0.5271], ["In", 0.502, 0.1332, 0.0912], ["In", 0.4984, 0.3993, 0.6308], ["In", 0.2009, 0.4914, 0.3454], ["Ti", 0.8362, 0.8439, 0.923], ["O", 0.863, 0.2514, 0.6532], ["In", 0.2497, 0.2326, 0.166], ["O", 0.2779, 0.065, 0.7459], ["O", 0.496, 0.6561, 0.304], ["In", 0.3962, 0.9322, 0.7295], ["In", 0.7646, 0.6416, 0.5453], ["In", 0.7628, 0.0095, 0.1347], ["O", 0.4471, 0.2371, 0.9502], ["In", 0.4019, 0.6663, 0.8249], ["O", 0.9885, 0.7837, 0.8738], ["O", 0.3106, 0.0701, 0.0649], ["O", 0.5697, 0.3577, 0.395], ["O", 0.8821, 0.4345, 0.044], ["O", 0.09, 0.1744, 0.5461], ["O", 0.1884, 0.8197, 0.0487], ["O", 0.9256, 0.165, 0.3485], ["O", 0.0405, 0.6957, 0.5606], ["O", 0.1502, 0.3832, 0.2147], ["O", 0.7472, 0.2723, 0.839], ["O", 0.7261, 0.8882, 0.2815], ["O", 0.0945, 0.533, 0.9926], ["O", 0.8119, 0.6602, 0.9401], ["In", 0.2191, 0.4507, 0.8623], ["O", 0.1219, 0.0449, 0.9217], ["Ti", 0.783, 0.3738, 0.7222], ["Ti", 0.6855, 0.7039, 0.3123], ["Ti", 0.0045, 0.0848, 0.0139], ["O", 0.3693, 0.4247, 0.3375], ["O", 0.6431, 0.7703, 0.4498], ["O", 0.2107, 0.311, 0.9926], ["Ti", 0.746, 0.4026, 0.4396], ["O", 0.7264, 0.8674, 0.0322], ["O", 0.6339, 0.4054, 0.0347], ["O", 0.8368, 0.7128, 0.362], ["O", 0.7824, 0.3804, 0.2816], ["O", 0.5385, 0.2709, 0.7513], ["O", 0.6798, 0.4158, 0.5965], ["O", 0.7563, 0.8333, 0.7945], ["In", 0.4852, 0.7457, 0.5348], ["In", 0.9689, 0.5866, 0.87], ["O", 0.3943, 0.7499, 0.1236], ["O", 0.8286, 0.8204, 0.5656], ["Ti", 0.5007, 0.5149, 0.3797], ["O", 0.6577, 0.131, 0.9961], ["In", 0.9584, 0.8043, 0.6872], ["O", 0.8857, 0.9985, 0.919], ["In", 0.8776, 0.1328, 0.7902], ["In", 0.045, 0.0599, 0.2736], ["Ti", 0.6965, 0.6512, 0.7975], ["In", 0.207, 0.7583, 0.5701], ["O", 0.8536, 0.6452, 0.714], ["O", 0.4935, 0.9473, 0.1065], ["O", 0.8415, 0.1857, 0.1416], ["O", 0.4549, 0.8746, 0.374], ["In", 0.2284, 0.6418, 0.0722], ["O", 0.2337, 0.6371, 0.2459], ["O", 0.3626, 0.7446, 0.6678], ["Ti", 0.3609, 0.7482, 0.2934], ["In", 0.6001, 0.9933, 0.3744], ["O", 0.1325, 0.8596, 0.7093]]}, "run_times": ["r²SCAN and HSE06 on the channel's crystal in our DFT code (4 atoms): 11 s on 16 vCPUs (Intel Xeon).", "melt, quench and vibrations of the glass with PET-MAD, 6 runs (114 atoms): 1,608 to 2,922 s each on 4 vCPUs (AMD EPYC, Intel Xeon).", "r²SCAN relaxation of the glass in our DFT code, 6 runs (114 atoms): 262 to 987 s each on 16 vCPUs (AMD EPYC, Intel Xeon).", "levels of the glass in our DFT code, once with HSE06 and twice with dielectric-dependent PBE0, 6 runs (114 atoms): 445 to 1,328 s each on 16 vCPUs (AMD EPYC, Intel Xeon).", "melt and quench of the insulator on the channel with PET-MAD, 10 runs (291 atoms): 790 to 1,537 s each on 16 vCPUs (AMD EPYC, Intel Xeon).", "r²SCAN relaxation of the stack in our DFT code, 10 runs (381 atoms): 541 to 957 s each on 16 vCPUs (AMD EPYC, Intel Xeon)."]}